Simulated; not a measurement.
{"formula": "Nd3NS3", "space_group": "Pnma", "property": "relaxed structure and formation energy", "method": {"name": "r²SCAN", "program": "our DFT code", "known_error": "On compounds of trivalent lanthanides with 4f in the core in our tests, it missed measured volumes by 1.5% and five formation enthalpies by 0.1 eV per atom on average. Its competing phases and elements may have used any of our builds. Put on one zero, their energies agreed within 0.13 meV per atom in nine of ten, but about one magnetic run in fifty ended in another state."}, "notes": ["A learned potential took the relaxation's first steps, and DFT finished it. No distortion of lower symmetry was looked for, except any that an order of spins or orbitals brings, so the crystal may be unstable against one.", "The hull is built from a list of measured and predicted phases of these elements, in the same method. Most of those were relaxed by a learned potential and then loosely by DFT, which in a few left the potential's cell as it was.", "A label such as Nd1 counts that element's sites, in the structure's order.", "The formation energy is relative to double hcp Nd, N₂ molecules and orthorhombic S₈.", "Our list of phases has no other structure of this formula, so none was compared.", "Nd is calculated as trivalent, with its 4f electrons held in the core, so their moment and levels are left out. Its PAW file is pslibrary's, regenerated with an added f projector that was set by agreement with VASP.", "Holding 4f in the core leaves false steps in formation energy from one lanthanide to the next. The energy above the hull mostly cancels these steps. A frozen 4f shell overstates the lanthanides' contraction. In our r²SCAN tests against measured cells, insulators' volumes were typically 2% too large with Pr or Nd and 1 to 2% too small with Dy to Tm, against 0.5% too large with Y, La or Lu.", "The gap in r²SCAN is typically 20 to 30% too narrow, by our tests."], "values": {"formation_energy_eV_per_atom": -2.212, "energy_above_hull_meV_per_atom": 0, "band_gap_eV": 1.52, "gap_is_direct": true, "least_direct_gap_eV": 1.52, "density_g_per_cm3": 5.53, "volume_Å3_per_atom": 23.27, "magnetic_order_without_4f_moments": "none", "dimensions_of_bonding": 3, "is_polar": false, "nearest_neighbours_Å": {"Nd–N": 2.28, "Nd–S": 2.83}, "neighbours": {"Nd1": "2 N at 2.38 Å (115° apart) and 5 S at 2.88 to 3.28 Å [1 more S at 3.92 Å]", "Nd2": "1 N at 2.28 Å and 5 S (4 at 2.86 and 1 at 3.09 Å) [NdNS₅ octahedron, uneven bonds, angles 80 to 107°; 1 more S at 3.92 Å]", "Nd3": "1 N at 2.33 Å and 6 S (2 at 2.83, 2 at 3.01 and 2 at 3.16 Å)", "N": "4 Nd (1 at 2.28, 1 at 2.33 and 2 at 2.38 Å)", "S1": "6 Nd at 2.86 to 3.28 Å", "S2 and S3": "5 Nd at 2.83 to 3.08 Å"}, "shortest_distances_of_other_pairs_Å": {"Nd–Nd": 3.56}, "lowest_mixture_of_other_formulas": [{"formula": "Nd4N2S3", "space_group": "C2/m", "share_of_atoms": 0.643, "formation_energy_eV_per_atom": -2.105, "structure_is_by_analogy": true}, {"formula": "Nd2S3", "space_group": "Pnma", "share_of_atoms": 0.357, "formation_energy_eV_per_atom": -2.39, "structure_is_from": "the Materials Project"}], "energy_above_that_mixture_meV_per_atom": -6}, "structure": {"cell": {"a": 12.288, "b": 4.025, "c": 13.175}, "sites": [["Nd", "4c", 0.0432, 0.25, 0.148], ["Nd", "4c", 0.0788, 0.25, 0.6285], ["Nd", "4c", 0.2191, 0.25, 0.8651], ["N", "4c", 0.0434, 0.25, 0.798], ["S", "4c", 0.085, 0.25, 0.3939], ["S", "4c", 0.2719, 0.25, 0.1958], ["S", "4c", 0.3633, 0.25, 0.4946]], "relaxed_in": "r²SCAN", "before_relaxation": {"source": "a calculated one from the Materials Project", "space_group": "Pnma", "cell": {"a": 12.279, "b": 4.024, "c": 13.162}, "sites": [["Nd", "4c", 0.0428, 0.25, 0.1482], ["Nd", "4c", 0.0793, 0.25, 0.6285], ["Nd", "4c", 0.2195, 0.25, 0.8655], ["N", "4c", 0.0438, 0.25, 0.7979], ["S", "4c", 0.0848, 0.25, 0.394], ["S", "4c", 0.2716, 0.25, 0.1961], ["S", "4c", 0.363, 0.25, 0.4949]]}}, "notes_on_the_results": {"notes": ["Through its 2 N and 5 S, Nd1 shares edges with 11 Nd, and corners with 5 Nd. Through its 1 N and 5 S, Nd2 shares a face with 1 Nd, edges with 7 Nd, and corners with 9 Nd (Nd–S–Nd 98 to 170°). Through its 1 N and 6 S, Nd3 shares faces with 3 Nd, edges with 6 Nd, and corners with 8 Nd.", "The relaxed crystal is itself among the listed phases, one from the Materials Project, and the Materials Project or the COD lists a sample in its space group.", "No moments survive from a start with parallel spins.", "The band gap is direct, at Γ."]}, "run_times": {"relaxation_and_ground_state": ["The learned potential PET-OMat, first guess at the structure, which DFT may not use (28 atoms): 8 s on 4 vCPUs (AMD EPYC).", "Our DFT code, r²SCAN single point (28 atoms, 20 k-points, spin-polarised): 42 s on 4 vCPUs (AMD EPYC).", "Our DFT code, r²SCAN single point (28 atoms, 81 k-points): 14 s on 16 vCPUs (AMD EPYC).", "Our DFT code, r²SCAN relaxation (28 atoms, 20 k-points, 7 steps): 17 s on 16 vCPUs (AMD EPYC).", "Our DFT code, r²SCAN single point with band energies (28 atoms, 20 k-points, bands at 54 k-points): 20 s on 16 vCPUs (AMD EPYC).", "Our DFT code, r²SCAN single point with band energies (28 atoms, 20 k-points, bands at 4 k-points): 25 s on 4 vCPUs (AMD EPYC).", "Together these used 19 vCPU-minutes."]}}